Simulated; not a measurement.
{"property": "hyperfine couplings of a paramagnetic defect, as ESR and ENDOR would see them", "host": "zinc-blende InP", "formula": "InP", "defect": "Se on a site of P next to a vacancy of P", "symbol": "Se_P–v_P", "charge": 1, "spin_S": "1/2", "method": "Every coupling is calculated by DFT, and not measured, in the plane-wave PAW program VASP 6.6.1 (a patched build), with the tensors as in Szász, Hornos, Marsman and Gali (Phys. Rev. B 88, 075202). Each is under its method's name: the screened hybrid HSE06; DD-PBE0, an unscreened hybrid with a share of 1/ε∞ = 0.103 of exact exchange (with ε∞ from r²SCAN in our DFT code); the meta-GGA r²SCAN; or the GGA PBEsol. With less exact exchange a trapped carrier tends to spread further. The cell has 216 sites, on r²SCAN's lattice from our DFT code, with one mean-value k-point, a cutoff of 280 eV and the PAW files In, P_GW and Se_GW. The starting structure and the spin came from an earlier search over sites, shapes and spins, in r²SCAN and HSE06 in our DFT code. HSE06 relaxed it at that spin, aiming at forces under 0.05 eV/Å. Each method was then made self-consistent at that one structure and spin, from HSE06's orbitals. To show the one k-point's error, which is probably smaller in the hybrids, PBEsol was also run on a 2×2×2 Monkhorst–Pack mesh. It leaves out the frozen core's polarisation at In, P and Se. No quadrupole coupling is given for In, as the field gradient there depends too much on the PAW file or on spin–orbit coupling. The calculation is scalar-relativistic, with no spin–orbit coupling, and so has no g shift and no orbital term. It has no vibrations either. Nuclear spins, moments and abundances are from EasySpin's table, after Stone (IAEA INDC(NDS)-0658 and 0650).", "lab_check": "For nuclei other than transition-metal guests' own, the method passed its check against 73 measured couplings of 45 centres: HSE06's median error in a coupling's size was 7%, with 65 within 30%. DD-PBE0's was 7%, r²SCAN's 10% and PBEsol's 19%. HSE06's median error in 16 measured quadrupole couplings' sizes was 8%, and 58 of 71 centres had the point group of their source's model. Signs weren't checked, and many of the measured values were read from abstracts or from others' tables. Another 8 measured centres have no finished calculation.", "known_error": "In tests in HSE06 on a few centres, the largest coupling of the atom with the most spin changed by up to 7% in a cell twice as large (5 centres, in SiC, AlN, Si₃N₄ and HfO₂), by up to 3% with a higher cutoff and finer grids (9 centres), and by under 1% when relaxed further (10). In the first two of those tests, weaker couplings changed by up to 11% and 6%. All of those were at the Γ point. For five more centres in smaller cells of InGaZnO₄, In₂O₃ and ZnO, three of them at a mean-value point, the higher cutoff and finer grids changed none by over 4%. In narrower gaps the spin reaches further, and the errors are larger: for Se⁺ in Si, in PBEsol, 512 sites on a mesh changed the nearest Si's coupling by about 20%, and a weaker one by over a factor of two. Each PAW file was tested on a few small radicals or free ions, against all-electron X2C in PySCF in the same functional, with the coupling's operator by our own code. Each isotope below has VASP's error in a for the worst test with s-like spin, and for the worst with pure p or d spin, whose a comes from polarisation alone, where there was such a test. Those errors are percentages of the all-electron HSE06 value, and a positive one lies on the side away from zero. With p or d spin, much of r²SCAN's and PBEsol's difference from HSE06 in a is this error in the core's treatment, so b and the atoms' spins compare the functionals more fairly. The field gradients weren't tested in that way. Quadrupole couplings of B, Zn, Ga, Ge and In may be somewhat off. Searching 61 defects again, with three times the random moves, found a lower state at 7 of their 183 stable charges (4%).", "definitions": "Couplings are for H = S·A·I, with the state's whole spin S, and include the sign of the isotope's magnetic moment. The isotropic part a is the contact term. The axial part b is half of the dipolar principal value of largest size, so an axial tensor has a + 2b along its axis and a − b across it. At g = 2, 28.0 MHz splits a line by 1 mT. Vzz is the electric field gradient's principal value of largest size, and η is |Vxx − Vyy|/|Vzz|. In the methods other than HSE06, b and Vzz are from the principal values whose axes lie nearest to HSE06's. An atom's spin is the net spin, in electrons, of all the space that is nearer to it than to any other atom, so a vacancy's is shared among its neighbours. The parts by angular momentum are those within its PAW sphere, which misses much of a diffuse orbital and can take in some of a neighbour's. Places are in Å from the defect's middle. They and the axes are in the Cartesian frame of the primitive cell below. A small v is a vacancy.", "notes": ["In the search this charge was never the lowest, at any Fermi level in the gap, so it would be seen only out of equilibrium, as after light or irradiation."], "structure_in_HSE06": {"in_words": "One Se lies on a 4-fold site of P, with 4 In at 2.67 to 3.10 Å. A 4-fold site of P is empty, 4.03 Å from the Se. Of the host's other atoms, these have drawn together: In–In from 4.18 to 3.14 Å and In–In from 4.18 to 3.29 Å.", "atoms_as_element_x_y_z_spin": ["Se -1.43 -0.02 -1.42 0.02", "In 0.49 -1.22 0.70 0.13", "In -0.06 1.34 2.68 0.19", "In 2.82 -1.56 2.77 0.22", "In -0.02 1.53 -3.08 0.00", "In -3.08 1.57 -0.03 0.00", "In -3.04 -1.48 -3.05 0.01", "In 3.12 1.72 -0.28 0.01"]}, "spin_on_all_atoms_by_element": {"HSE06": {"In": 0.66, "P": 0.32, "Se": 0.02}, "DD-PBE0": {"In": 0.64, "P": 0.34, "Se": 0.02}, "r²SCAN": {"In": 0.63, "P": 0.35, "Se": 0.02}, "PBEsol": {"In": 0.62, "P": 0.36, "Se": 0.02}, "PBEsol on the mesh": {"In": 0.6, "P": 0.38, "Se": 0.02}}, "isotopes": {"⁷⁷Se": {"I": "1/2", "γ/2π_MHz/T": 8.157, "natural_abundance_percent": 7.63, "tests_on_radicals": {"with s-like spin": {"all_electron_a_in_HSE06_MHz": 1098, "VASP's_error_percent": {"HSE06": 2, "r²SCAN": -3, "PBEsol": 5}}, "with pure p spin": {"all_electron_a_in_HSE06_MHz": -26.3, "VASP's_error_percent": {"HSE06": 36, "r²SCAN": 220, "PBEsol": -86}}, "VASP's_error_in_b_in_HSE06_percent": 2}}, "¹¹⁵In": {"I": "9/2", "γ/2π_MHz/T": 9.386, "Q_barn": 0.77, "natural_abundance_percent": 95.71, "tests_on_radicals": {"with s-like spin": {"all_electron_a_in_HSE06_MHz": 3007, "VASP's_error_percent": {"HSE06": -1, "r²SCAN": 1, "PBEsol": 4}}, "with pure p spin": {"all_electron_a_in_HSE06_MHz": -489, "VASP's_error_percent": {"HSE06": 8, "r²SCAN": 53, "PBEsol": 2}}, "VASP's_error_in_b_in_HSE06_percent": 2}}, "³¹P": {"I": "1/2", "γ/2π_MHz/T": 17.251, "natural_abundance_percent": 100.0, "tests_on_radicals": {"with s-like spin": {"all_electron_a_in_HSE06_MHz": 1159, "VASP's_error_percent": {"HSE06": 2, "r²SCAN": -4, "PBEsol": 3}}, "with pure p spin": {"all_electron_a_in_HSE06_MHz": 131, "VASP's_error_percent": {"HSE06": 14, "r²SCAN": -21, "PBEsol": 31}}, "VASP's_error_in_b_in_HSE06_percent": -1}}}, "about_the_shells": "No symmetry was imposed on the runs. The approximate point group has those of the crystal's operations that keep the nearby atoms within 0.07 Å (0.2 Å in a flexible network, if its bonds match), and the main spins and their couplings within 15%, in HSE06 or on a mesh if one was run. Spins and tensors are averaged over it, since the supercell and its k-point often have less symmetry than the defect. Where they split like nuclei by more than that, the group found is too low. A shell is the nuclei of one element that lie about as far from the defect's middle and whose principal values match within about 5% of the largest, by symmetry or by chance. Its values are their mean, and its place, neighbours and axis are those of one of them. Only the defect's own atoms, those with the most spin and the most strongly coupled are given, and none that lies nearly as close to the defect's image in the next cell. The values are for one frozen structure, whose spin can be gathered on fewer atoms than ESR finds. A real centre that hops or tunnels between like distortions shows their average, and one on another of the host's sites may differ.", "approximate_point_group": "C1", "shells": [{"nucleus": "⁷⁷Se", "count": 1, "role": "the defect's own", "place_Å": "-1.43 -0.02 -1.42", "from_the_nearest_atom_with_the_most_spin_Å": 6.17, "neighbours": "4 In at 2.67 to 3.10 Å", "spin_on_each_atom": {"HSE06": 0.017, "DD-PBE0": 0.017, "r²SCAN": 0.017, "PBEsol": 0.019, "PBEsol on the mesh": 0.018}, "spin_in_its_sphere_in_HSE06": {"s": 0.004, "p": 0.005}, "isotropic_a_MHz": {"HSE06": 141, "DD-PBE0": 142, "r²SCAN": 136, "PBEsol": 152, "PBEsol on the mesh": 125}, "axial_b_MHz": {"HSE06": 4.74, "DD-PBE0": 4.68, "r²SCAN": 4.89, "PBEsol": 4.75, "PBEsol on the mesh": 5.49}, "principal_values_in_HSE06_MHz": [150, 137, 135], "axis_of_b_in_HSE06": "-0.56 0.59 -0.58"}, {"nucleus": "¹¹⁵In", "count": 1, "role": "the one with the most spin in HSE06", "place_Å": "2.82 -1.56 2.77", "neighbours": "3 P at 2.55 to 2.60 Å and 1 In at 3.14 Å", "spin_on_each_atom": {"HSE06": 0.216, "DD-PBE0": 0.202, "r²SCAN": 0.21, "PBEsol": 0.186, "PBEsol on the mesh": 0.171}, "spin_in_its_sphere_in_HSE06": {"s": 0.06, "p": 0.124, "d": 0.007}, "isotropic_a_MHz": {"HSE06": 1494, "DD-PBE0": 1451, "r²SCAN": 1518, "PBEsol": 1402, "PBEsol on the mesh": 1226}, "axial_b_MHz": {"HSE06": 73.0, "DD-PBE0": 67.9, "r²SCAN": 74.3, "PBEsol": 60.8, "PBEsol on the mesh": 56.9}, "principal_values_in_HSE06_MHz": [1640, 1426, 1416], "axis_of_b_in_HSE06": "0.62 -0.44 0.65"}, {"nucleus": "¹¹⁵In", "count": 1, "place_Å": "-0.06 1.34 2.68", "from_the_nearest_atom_with_the_most_spin_Å": 4.1, "neighbours": "3 P at 2.56 to 2.62 Å and 1 In at 3.29 Å", "spin_on_each_atom": {"HSE06": 0.191, "DD-PBE0": 0.172, "r²SCAN": 0.185, "PBEsol": 0.149, "PBEsol on the mesh": 0.168}, "spin_in_its_sphere_in_HSE06": {"s": 0.058, "p": 0.094, "d": 0.003}, "isotropic_a_MHz": {"HSE06": 1483, "DD-PBE0": 1378, "r²SCAN": 1490, "PBEsol": 1210, "PBEsol on the mesh": 1435}, "axial_b_MHz": {"HSE06": 55.1, "DD-PBE0": 49.4, "r²SCAN": 55.8, "PBEsol": 41.2, "PBEsol on the mesh": 46.4}, "principal_values_in_HSE06_MHz": [1594, 1432, 1424], "axis_of_b_in_HSE06": "-0.46 0.57 0.68"}, {"nucleus": "¹¹⁵In", "count": 1, "place_Å": "0.49 -1.22 0.70", "from_the_nearest_atom_with_the_most_spin_Å": 3.14, "neighbours": "2 P at 2.62 to 2.70 Å, 1 Se at 3.10 Å and 2 In at 3.14 to 3.29 Å", "spin_on_each_atom": {"HSE06": 0.135, "DD-PBE0": 0.132, "r²SCAN": 0.12, "PBEsol": 0.127, "PBEsol on the mesh": 0.127}, "spin_in_its_sphere_in_HSE06": {"s": -0.013, "p": 0.095, "d": 0.018}, "isotropic_a_MHz": {"HSE06": -469, "DD-PBE0": -336, "r²SCAN": -457, "PBEsol": -183, "PBEsol on the mesh": -181}, "axial_b_MHz": {"HSE06": 59.5, "DD-PBE0": 56.0, "r²SCAN": 59.2, "PBEsol": 51.0, "PBEsol on the mesh": 51.1}, "principal_values_in_HSE06_MHz": [-536, -522, -350], "axis_of_b_in_HSE06": "0.69 -0.62 0.36"}, {"nucleus": "³¹P", "count": 1, "place_Å": "-1.54 3.00 1.40", "from_the_nearest_atom_with_the_most_spin_Å": 6.46, "neighbours": "4 In at 2.54 to 2.57 Å", "spin_on_each_atom": {"HSE06": 0.061, "DD-PBE0": 0.06, "r²SCAN": 0.064, "PBEsol": 0.056, "PBEsol on the mesh": 0.064}, "spin_in_its_sphere_in_HSE06": {"s": 0.007, "p": 0.029, "d": 0.001}, "isotropic_a_MHz": {"HSE06": 139, "DD-PBE0": 134, "r²SCAN": 147, "PBEsol": 134, "PBEsol on the mesh": 128}, "axial_b_MHz": {"HSE06": 18.4, "DD-PBE0": 17.8, "r²SCAN": 18.8, "PBEsol": 16.0, "PBEsol on the mesh": 19.6}, "principal_values_in_HSE06_MHz": [175, 121, 119], "axis_of_b_in_HSE06": "-0.61 0.71 -0.35"}, {"nucleus": "³¹P", "count": 1, "place_Å": "4.44 -2.99 1.41", "from_the_nearest_atom_with_the_most_spin_Å": 2.55, "neighbours": "4 In at 2.55 to 2.56 Å", "spin_on_each_atom": {"HSE06": 0.071, "DD-PBE0": 0.071, "r²SCAN": 0.074, "PBEsol": 0.068, "PBEsol on the mesh": 0.069}, "spin_in_its_sphere_in_HSE06": {"s": 0.007, "p": 0.034, "d": 0.001}, "isotropic_a_MHz": {"HSE06": 129, "DD-PBE0": 123, "r²SCAN": 138, "PBEsol": 122, "PBEsol on the mesh": 114}, "axial_b_MHz": {"HSE06": 21.9, "DD-PBE0": 21.7, "r²SCAN": 22.5, "PBEsol": 20.4, "PBEsol on the mesh": 21.1}, "principal_values_in_HSE06_MHz": [172, 108, 106], "axis_of_b_in_HSE06": "0.69 -0.62 -0.37"}, {"nucleus": "³¹P", "count": 1, "place_Å": "1.42 -2.97 4.40", "from_the_nearest_atom_with_the_most_spin_Å": 2.56, "neighbours": "4 In at 2.55 to 2.56 Å", "spin_on_each_atom": {"HSE06": 0.052, "DD-PBE0": 0.053, "r²SCAN": 0.055, "PBEsol": 0.051, "PBEsol on the mesh": 0.048}, "spin_in_its_sphere_in_HSE06": {"s": 0.005, "p": 0.024, "d": 0.001}, "isotropic_a_MHz": {"HSE06": 105, "DD-PBE0": 103, "r²SCAN": 112, "PBEsol": 106, "PBEsol on the mesh": 91.3}, "axial_b_MHz": {"HSE06": 15.8, "DD-PBE0": 15.8, "r²SCAN": 16.1, "PBEsol": 14.9, "PBEsol on the mesh": 14.2}, "principal_values_in_HSE06_MHz": [137, 90.2, 88.8], "axis_of_b_in_HSE06": "-0.34 -0.61 0.71"}, {"nucleus": "¹¹⁵In", "count": 1, "place_Å": "-3.02 4.47 2.91", "from_the_nearest_atom_with_the_most_spin_Å": 8.4, "neighbours": "4 P at 2.55 to 2.57 Å", "spin_on_each_atom": {"HSE06": 0.016, "DD-PBE0": 0.016, "r²SCAN": 0.016, "PBEsol": 0.017, "PBEsol on the mesh": 0.015}, "spin_in_its_sphere_in_HSE06": {"s": 0.005, "p": 0.01, "d": 0.002}, "isotropic_a_MHz": {"HSE06": 110, "DD-PBE0": 117, "r²SCAN": 114, "PBEsol": 127, "PBEsol on the mesh": 109}, "axial_b_MHz": {"HSE06": 6.93, "DD-PBE0": 6.86, "r²SCAN": 7.14, "PBEsol": 6.66, "PBEsol on the mesh": 6.51}, "principal_values_in_HSE06_MHz": [124, 104, 103], "axis_of_b_in_HSE06": "-0.46 0.42 0.78"}], "agreement_between_methods": {"about": "Each is against HSE06. The overlap is 1 − Σ|s − s′|/Σ(|s| + |s′|) over all atoms, and is 1 where their spins are the same. The counts and the mean are over the shells above that have a principal value of 5 MHz or more in HSE06, and the mean is of the changes' sizes, in the principal value whose axis lies nearest to that of HSE06's largest.", "DD-PBE0": {"overlap_of_the_atoms'_spins": 0.96, "shells_with_the_same_sign_of_a": "8 of 8", "same_strongest_shell": true, "mean_change_in_the_largest_principal_value_percent": 6}, "r²SCAN": {"overlap_of_the_atoms'_spins": 0.97, "shells_with_the_same_sign_of_a": "8 of 8", "same_strongest_shell": true, "mean_change_in_the_largest_principal_value_percent": 3}, "PBEsol": {"overlap_of_the_atoms'_spins": 0.91, "shells_with_the_same_sign_of_a": "8 of 8", "same_strongest_shell": true, "mean_change_in_the_largest_principal_value_percent": 14}}, "host_crystal": {"space_group": "F-43m", "primitive_cell_Å": ["2.9534 -2.9534 0.0000", "-2.9534 0.0000 -2.9533", "2.9534 2.9534 0.0000"], "supercell_matrix": [[-3, -6, -3], [-3, 0, 3], [-3, 0, -3]], "nearest_image_Å": 17.7}, "run_times": ["a rough start in PBEsol or PBEsol+U, an HSE06 relaxation, and the couplings in HSE06 and then in the three other methods, and in PBEsol on a mesh, in VASP (215 atoms): 7,412 s on 32 vCPUs (Intel Xeon)."]}